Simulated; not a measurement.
{"formula": "BaCo(SO4)2", "space_group": "P-1", "property": "shifts of the vibrations at Γ with pressure", "method": {"name": "harmonic modes at Γ, from force constants by displacements in r²SCAN+U, in cells with 2% less and more volume, with the shape and atoms relaxed, in the same magnetic order", "program": "The DFT code, with our own scripts for the modes and their slopes", "known_error": "We haven't tested a magnet's slopes against measurement, but in 14 insulators without moments, half of 62 measured slopes, all under 10 cm⁻¹ per GPa, were met within 0.4."}, "notes": ["A Grüneisen parameter is −d ln ν/d ln V, and a slope is that times the frequency over the bulk modulus, both at zero pressure and 0 K.", "In our tests, two codes' Grüneisen parameters differed by up to 0.15 for lines above 170 cm⁻¹, and mostly by up to 0.4 for those from 90 to 150, and none under 90 was compared. For a line near 90 cm⁻¹ that pressure softens fast, they were −5.9 and −4.4.", "Polar modes are taken at their transverse frequencies.", "The cell's angles change too, so the axes' changes needn't add up to the volume's.", "The remaining notes are on the crystal's structure and ground state.", "The crystal's structure is within 0.1 Å of space group C2/m.", "In our tests on oxides, the gap in r²SCAN with a U missed measured ones by 0.5 eV on average, and was about as often too wide as too narrow.", "r²SCAN+U can choose the wrong magnetic order, or give one to a crystal that really has none.", "With a U, an order of the d orbitals can distort a crystal far more than it really does."], "caution": "Some of these results are doubtful; see the notes after them.", "values": {"highest_mode_slope_cm-1_per_GPa": 2.9, "highest_mode_gruneisen_parameter": 0.11, "least_gruneisen_parameter_of_modes_from_50_cm-1": 0.07, "modes": [{"frequency_cm-1": 53, "symmetry": "Au", "allowed_in": "infrared", "gruneisen_parameter": 2.4, "slope_cm-1_per_GPa": 2.8, "kinetic_energy_and_motion": "O 64%, Ba 30%"}, {"frequency_cm-1": 66, "symmetry": "Au", "allowed_in": "infrared", "gruneisen_parameter": 1.0, "slope_cm-1_per_GPa": 1.5, "kinetic_energy_and_motion": "Ba 61%, O 18%"}, {"frequency_cm-1": 94, "symmetry": "Au", "allowed_in": "infrared", "gruneisen_parameter": 1.1, "slope_cm-1_per_GPa": 2.2, "kinetic_energy_and_motion": "O 43%, Ba 28%, Co 28%"}, {"frequency_cm-1": 100, "symmetry": "Ag", "allowed_in": "Raman", "gruneisen_parameter": 2.3, "slope_cm-1_per_GPa": 5.1, "kinetic_energy_and_motion": "O 99%; turns SO₄ groups"}, {"frequency_cm-1": 133, "symmetry": "Au", "allowed_in": "infrared", "gruneisen_parameter": 2.4, "slope_cm-1_per_GPa": 7.1, "kinetic_energy_and_motion": "O 58%, Ba 30%"}, {"frequency_cm-1": 139, "symmetry": "Ag", "allowed_in": "Raman", "gruneisen_parameter": 2.4, "slope_cm-1_per_GPa": 7.4, "kinetic_energy_and_motion": "O 76%, S 24%; shifts SO₄ groups"}, {"frequency_cm-1": 140, "symmetry": "Ag", "allowed_in": "Raman", "gruneisen_parameter": 1.8, "slope_cm-1_per_GPa": 5.4, "kinetic_energy_and_motion": "O 71%, S 29%; shifts SO₄ groups"}, {"frequency_cm-1": 149, "symmetry": "Ag", "allowed_in": "Raman", "gruneisen_parameter": 1.9, "slope_cm-1_per_GPa": 6.2, "kinetic_energy_and_motion": "O 74%, S 26%; shifts SO₄ groups"}, {"frequency_cm-1": 184, "symmetry": "Au", "allowed_in": "infrared", "gruneisen_parameter": 1.31, "slope_cm-1_per_GPa": 5.3, "kinetic_energy_and_motion": "O 65%, Co 22%"}, {"frequency_cm-1": 187, "symmetry": "Au", "allowed_in": "infrared", "gruneisen_parameter": 1.79, "slope_cm-1_per_GPa": 7.4, "kinetic_energy_and_motion": "O 43%, Ba 34%, Co 19%"}, {"frequency_cm-1": 211, "symmetry": "Au", "allowed_in": "infrared", "gruneisen_parameter": 1.65, "slope_cm-1_per_GPa": 7.7, "kinetic_energy_and_motion": "O 58%, Co 39%"}, {"frequency_cm-1": 221, "symmetry": "Ag", "allowed_in": "Raman", "gruneisen_parameter": 2.47, "slope_cm-1_per_GPa": 12.1, "kinetic_energy_and_motion": "O 97%; turns SO₄ groups"}, {"frequency_cm-1": 233, "symmetry": "Au", "allowed_in": "infrared", "gruneisen_parameter": 0.92, "slope_cm-1_per_GPa": 4.8, "kinetic_energy_and_motion": "Co 68%, O 25%"}, {"frequency_cm-1": 285, "symmetry": "Ag", "allowed_in": "Raman", "gruneisen_parameter": 1.54, "slope_cm-1_per_GPa": 9.8, "kinetic_energy_and_motion": "O 83%, S 17%; turns SO₄ groups"}, {"frequency_cm-1": 310, "symmetry": "Au", "allowed_in": "infrared", "gruneisen_parameter": 1.44, "slope_cm-1_per_GPa": 9.9, "kinetic_energy_and_motion": "Co 56%, O 39%; stretches Co–O"}, {"frequency_cm-1": 435, "symmetry": "Ag", "allowed_in": "Raman", "gruneisen_parameter": 0.3, "slope_cm-1_per_GPa": 2.9, "kinetic_energy_and_motion": "O 100%; bends SO₄ groups"}, {"frequency_cm-1": 440, "symmetry": "Au", "allowed_in": "infrared", "gruneisen_parameter": 0.47, "slope_cm-1_per_GPa": 4.5, "kinetic_energy_and_motion": "O 99%; bends SO₄ groups"}, {"frequency_cm-1": 478, "symmetry": "Au", "allowed_in": "infrared", "gruneisen_parameter": 0.43, "slope_cm-1_per_GPa": 4.6, "kinetic_energy_and_motion": "O 99%; bends SO₄ groups"}, {"frequency_cm-1": 481, "symmetry": "Ag", "allowed_in": "Raman", "gruneisen_parameter": 0.39, "slope_cm-1_per_GPa": 4.1, "kinetic_energy_and_motion": "O 100%; bends SO₄ groups"}, {"frequency_cm-1": 584, "symmetry": "Au", "allowed_in": "infrared", "gruneisen_parameter": 0.14, "slope_cm-1_per_GPa": 1.8, "kinetic_energy_and_motion": "O 75%, S 25%; bends SO₄ groups"}, {"frequency_cm-1": 588, "symmetry": "Ag", "allowed_in": "Raman", "gruneisen_parameter": 0.12, "slope_cm-1_per_GPa": 1.6, "kinetic_energy_and_motion": "O 75%, S 25%; bends SO₄ groups"}, {"frequency_cm-1": 598, "symmetry": "Ag", "allowed_in": "Raman", "gruneisen_parameter": 0.1, "slope_cm-1_per_GPa": 1.3, "kinetic_energy_and_motion": "O 73%, S 27%; bends SO₄ groups"}, {"frequency_cm-1": 599, "symmetry": "Au", "allowed_in": "infrared", "gruneisen_parameter": 0.09, "slope_cm-1_per_GPa": 1.1, "kinetic_energy_and_motion": "O 72%, S 27%; bends SO₄ groups"}, {"frequency_cm-1": 656, "symmetry": "Au", "allowed_in": "infrared", "gruneisen_parameter": 0.21, "slope_cm-1_per_GPa": 3.1, "kinetic_energy_and_motion": "O 75%, S 24%; bends SO₄ groups"}, {"frequency_cm-1": 667, "symmetry": "Ag", "allowed_in": "Raman", "gruneisen_parameter": 0.27, "slope_cm-1_per_GPa": 3.9, "kinetic_energy_and_motion": "O 83%, S 17%; bends SO₄ groups"}, {"frequency_cm-1": 994, "symmetry": "Au", "allowed_in": "infrared", "gruneisen_parameter": 0.15, "slope_cm-1_per_GPa": 3.4, "kinetic_energy_and_motion": "O 96%; stretches S–O symmetrically"}, {"frequency_cm-1": 999, "symmetry": "Ag", "allowed_in": "Raman", "gruneisen_parameter": 0.16, "slope_cm-1_per_GPa": 3.6, "kinetic_energy_and_motion": "O 96%; stretches S–O symmetrically"}, {"frequency_cm-1": 1043, "symmetry": "Ag", "allowed_in": "Raman", "gruneisen_parameter": 0.21, "slope_cm-1_per_GPa": 5.0, "kinetic_energy_and_motion": "O 57%, S 43%; stretches S–O antisymmetrically"}, {"frequency_cm-1": 1051, "symmetry": "Au", "allowed_in": "infrared", "gruneisen_parameter": 0.17, "slope_cm-1_per_GPa": 4.0, "kinetic_energy_and_motion": "O 56%, S 44%; stretches S–O antisymmetrically"}, {"frequency_cm-1": 1064, "symmetry": "Au", "allowed_in": "infrared", "gruneisen_parameter": 0.2, "slope_cm-1_per_GPa": 4.6, "kinetic_energy_and_motion": "O 56%, S 44%; stretches S–O antisymmetrically"}, {"frequency_cm-1": 1085, "symmetry": "Ag", "allowed_in": "Raman", "gruneisen_parameter": 0.08, "slope_cm-1_per_GPa": 1.8, "kinetic_energy_and_motion": "O 57%, S 43%; stretches S–O antisymmetrically"}, {"frequency_cm-1": 1185, "symmetry": "Au", "allowed_in": "infrared", "gruneisen_parameter": 0.07, "slope_cm-1_per_GPa": 1.9, "kinetic_energy_and_motion": "O 61%, S 39%; stretches S–O antisymmetrically"}, {"frequency_cm-1": 1220, "symmetry": "Ag", "allowed_in": "Raman", "gruneisen_parameter": 0.11, "slope_cm-1_per_GPa": 2.9, "kinetic_energy_and_motion": "O 57%, S 43%; stretches S–O antisymmetrically"}], "bulk_modulus_GPa": 45, "percent_change_of_axes_for_1_percent_of_volume": {"a": 0.49, "b": 0.48, "c": 0.27}}, "structure": {"cell": {"a": 4.86, "b": 4.881, "c": 7.813, "alpha": 85.57, "beta": 85.09, "gamma": 65.11}, "sites": [["Ba", "1a", 0, 0, 0], ["Co", "1b", 0, 0, 0.5], ["S", "2i", 0.3742, 0.3754, 0.2905], ["O", "2i", 0.2396, 0.7107, 0.301], ["O", "2i", 0.2464, 0.2435, 0.4308], ["O", "2i", 0.2909, 0.7442, 0.6984], ["O", "2i", 0.3183, 0.3111, 0.1167]], "relaxed_in": "r²SCAN+U (U = 2.3 eV on Co)", "starting_structure": "a calculated one, made by putting other elements into a structure from the Materials Project or the Crystallography Open Database and relaxing it with the learned potential PET-OMat"}, "ground_state": {"method": "r²SCAN+U", "program": "dft", "energy_above_hull_meV_per_atom": 19, "magnetic_order": "antiferromagnetic"}, "notes_on_the_results": {"notes": ["Those differ slightly, which adds to the error of any difference between the runs, and can by itself fail a check.", "A separate calculation of its harmonic spectrum, by frozen waves, found no imaginary mode at its own wavevectors.", "The remaining notes are on the crystal's structure and ground state.", "The crystal's relaxation began in space group C2/m with 12 atoms in the primitive cell, and didn't keep that symmetry."]}, "run_times": {"this_property": ["r²SCAN+U relaxation in a fixed cell, 9 runs (24 atoms, 128 k-points, spin-polarised): from 64 s (2 steps) to 3.4 min (7 steps) on 16 vCPUs, summing to 18 min.", "r²SCAN+U finite-difference Γ-point phonons with their ground state (24 atoms, 45 k-points, spin-polarised): 2.0 h on 16 vCPUs (Intel Xeon).", "r²SCAN+U finite-difference Γ-point phonons with their ground state, 2 runs (24 atoms, 45 k-points, spin-polarised): 23 to 24 min each on 16 vCPUs (Intel Xeon).", "Together these used 50 vCPU-hours."]}}